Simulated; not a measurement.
{"title": "Further dissociation, on bare TiN(100): first ZnEt₂ dissociates at its bond to Et; and in this step the fragment gives Et to the face", "sort": "further dissociation", "process": "Steps of this sort occur in chemical vapour and atomic layer deposition. These molecules and this surface are one of many combinations that were calculated for comparison, and need not be a working process.", "equation": "ZnEt* → Zn* + Et*", "notation": "A star marks what is bound to the surface. Et is ethyl.", "surface": "bare TiN(100), carrying the product of ZnEt₂ → ZnEt* + Et*. As first prepared, its Zn atom was bonded to one N of the face's own", "molecules": ["ZnEt₂, diethylzinc (DEZ)"], "series": [{"series": "on several surfaces: first ZnEt₂ dissociates at its bond to Et; and in this step the fragment gives Et to the face", "what_changes": "the surface", "here": "bare TiN(100)"}, {"series": "on bare TiN(100): ZnEt₂ loses one Et after another, the first as it arrives from the gas", "what_changes": "the number of ligands already lost", "here": 1}], "method": {"slab": "The slab was cut from the bulk crystal, with 4 atomic layers. The lowest 2 are held at the bulk's places. The cell has r²SCAN+rVV10's own lattice constants. For this record DFT relaxed all but the 52 held atoms of the slab's 119 (Ti₅₂ZnC₄H₁₀N₅₂), in a periodic cell of 10.77 by 10.77 Å at 90° (1.16 nm²) that is 25 Å high.", "dft": "Plane-wave PAW DFT in our DFT code, with a cutoff of 510 eV (around which the plane waves fade out), a 3×3 mesh of k-points centred on Γ, Gaussian smearing of 0.2 eV and a dipole correction. Structures were converged on r²SCAN+rVV10's own forces, to 0.03 eV/Å unless a doubt says otherwise, by our optimiser, in which a learned potential only chooses the next point. Each energy is then a single point with a search for lower electronic states, magnetic ones included. The values in rev-vdW-DF2 and RPBE are such single points on r²SCAN+rVV10's structures, and not those methods' own minima or saddles. RPBE has no dispersion term, so can put a state that dispersion binds, as it does a large adsorbed molecule, far too high.", "search": "Paths were searched with the potential PET-MAD (PET-MAD-S 1.6, learned from r²SCAN without spin), with D3(BJ) added. From 3 choices of reacting atoms it relaxed 224 poses with the bonds half made, tried to climb from 32 of them to saddles, and drove the bonds from 20 other starts, and found 50 paths, repeats included. A second learned potential made 169 further searches for saddles. The path that is given began as the second potential's proposal. 7 of the lowest paths were then tried in DFT. The record gives one that runs downhill from the gas if there is one, and otherwise the lowest, preferring those without side reactions. Each saddle has a negative curvature in DFT, and was followed down on both sides. A lower path, or another reaction altogether, may exist.", "zero_point_terms": "They are harmonic, from the vibrations of 14 atoms at and around the reacting bonds, with all the others held. Each is for r²SCAN+rVV10's own states, and needn't suit a method whose value is between others.", "warnings": "The optimiser's points go through the program's interface for dynamics, which can warn of a trajectory's energy whenever the search jumps to an unrelated structure. A real change of electronic state at a given structure shows against its single point, and is then listed as a doubt."}, "known_errors": ["This sort of step hasn't been checked against measurements. Where 17 of our saddles' energies from the gas were set against experiments, mostly for small molecules on silicon and metals, r²SCAN+rVV10 was off by 0.38 eV on average (70% of their mean size), and too low in 16. On the same structures the error was 0.30 eV (55%) in rev-vdW-DF2, 0.28 eV (51%) in RPBE.", "In 97 random steps of this kind, searched with one potential, a second search with twice the tries found a path more than 0.1 eV lower, or one with no barrier, in 16, where barriers averaged 0.9 eV. Three slower ones hadn't ended, and neither search can find a mechanism that wasn't among its routes.", "On our structures, mostly of non-metals, VASP's single points repeated 133 of r²SCAN+rVV10's barriers to 0.008 eV on average (1% of their mean size), and 159 reaction energies to 0.012 eV (1%). A finer k-mesh moved such values by under 0.01 eV on average (under 1%), and by 0.17 eV at most.", "Reactions weren't tested so.", "Energies are electronic ones, extrapolated to no smearing, with no zero-point, thermal or entropy terms and no spin–orbit coupling. They hold for this slab and coverage, and the slab's size wasn't varied for this case."], "reacting_bonds": {"site_and_mechanism": "towards a Ti atom bonded to five N", "bonds_to_break": ["Zn105–C107"], "pairs_that_the_search_drew_together": ["C107–Ti81"]}, "outcome": "One saddle was found on the path.", "values": [{"quantity": "barrier", "definition": "The energy of the saddle less that of the surface before the step.", "eV": {"r²SCAN+rVV10": 0.09, "rev-vdW-DF2": 0.03, "RPBE": 0.09}, "agreement": "The slab's 2 methods with dispersion span 0.06 eV.", "zero_point_term_to_add_eV": {"r²SCAN+rVV10": -0.02}}, {"quantity": "reverse barrier", "definition": "The energy of the saddle less that of the path's end.", "eV": {"r²SCAN+rVV10": 0.06, "rev-vdW-DF2": 0.2, "RPBE": 0.26}, "agreement": "The slab's 2 methods with dispersion span 0.14 eV.", "zero_point_term_to_add_eV": {"r²SCAN+rVV10": -0.01}}, {"quantity": "reaction energy", "definition": "The energy of the path's end less that of the surface before the step. It's negative where the step releases energy. The product is the minimum in which this path ends, and may not be the lowest.", "eV": {"r²SCAN+rVV10": 0.03, "rev-vdW-DF2": -0.16, "RPBE": -0.17}, "agreement": "The slab's 2 methods with dispersion lie on both sides of zero, and span 0.19 eV.", "zero_point_term_to_add_eV": {"r²SCAN+rVV10": -0.02}}], "rate_constants": {"about": "log₁₀ of rates in s⁻¹ over one saddle at one site, by harmonic transition-state theory. Each takes its method's energies, and r²SCAN+rVV10's quantum vibrations of the atoms that the zero-point terms cover, with those under 50 cm⁻¹ raised to that. The spread is that of the methods with dispersion. It isn't the whole error, since tunnelling, other paths, anharmonic motion and the other atoms' entropy are left out. None is given where a barrier is too low for the theory, or from a molecule that the method binds by under 3kT. They haven't been checked against measurements, and aren't rates of growth or etching.", "tables": [{"of": "From the surface before the step over the saddle.", "rates": [{"celsius": 100, "log10_per_second": {"r²SCAN+rVV10": 11.3, "rev-vdW-DF2": null, "RPBE": 11.3}}, {"celsius": 200, "log10_per_second": {"r²SCAN+rVV10": 11.5, "rev-vdW-DF2": null, "RPBE": 11.5}}, {"celsius": 300, "log10_per_second": {"r²SCAN+rVV10": 11.7, "rev-vdW-DF2": null, "RPBE": 11.7}}, {"celsius": 400, "log10_per_second": {"r²SCAN+rVV10": 11.8, "rev-vdW-DF2": null, "RPBE": 11.8}}]}, {"of": "Backwards from the path's end over the saddle.", "rates": [{"celsius": 100, "log10_per_second": {"r²SCAN+rVV10": 11.3, "rev-vdW-DF2": 9.5, "RPBE": 8.6}, "spread_in_decades": 1.8}, {"celsius": 200, "log10_per_second": {"r²SCAN+rVV10": 11.5, "rev-vdW-DF2": 10.0, "RPBE": 9.3}, "spread_in_decades": 1.5}, {"celsius": 300, "log10_per_second": {"r²SCAN+rVV10": 11.6, "rev-vdW-DF2": 10.4, "RPBE": 9.8}, "spread_in_decades": 1.2}, {"celsius": 400, "log10_per_second": {"r²SCAN+rVV10": 11.6, "rev-vdW-DF2": 10.6, "RPBE": 10.1}, "spread_in_decades": 1.0}]}]}, "notes": ["The search met a form of the surface 0.12 eV below the one that it began from, and energies count from the lower. A state that doesn't share that form may be too high by about as much.", "A separate search over sites and conformers found no product of this equation alone that lies more than 0.05 eV below this path's."], "states": {"about": "All of these are r²SCAN+rVV10's, unless a key names another method. An atom's number is its place in the cell, and a bonded neighbour is any atom within about 1.3 times the sum of the covalent radii, which at a saddle can be a mere contact. Energies count from the surface before the step, with any arriving gas far away. An imaginary wavenumber is from DFT's curvature along a direction that the optimiser's model gave, so its size is a lower limit. A d band's centre is taken from 10 eV below the Fermi level to 5 eV above. The dipole is the whole cell's, and is positive where its positive end is on top.", "in_order": [{"state": "the surface before the step", "is": "a minimum", "energy_eV": 0.0, "lengths_Å": {"Zn105–C107": 2.03, "C107–Ti81": 2.79}, "bonded_neighbours_Å": {"Ti81": "N68 2.06, N98 2.10, N103 2.11, N102 2.13, N94 2.14, Zn105 2.86", "Zn105": "C107 2.03, Ti80 2.55, Ti81 2.86", "C107": "H112 1.10, H111 1.10, C106 1.53, Zn105 2.03"}, "bader_charges_e": {"Ti81": 1.87, "Zn105": 0.16, "C107": -0.37}, "work_function_eV": 3.48, "d_band_centres_from_the_fermi_level_eV": {"Ti81": 0.59, "Zn105": -6.86}, "dipole_e_Å": -0.6}, {"state": "the path's start", "is": "a minimum", "energy_eV": 0.0, "lengths_Å": {"Zn105–C107": 2.03, "C107–Ti81": 2.79}}, {"state": "the saddle", "is": "a saddle", "energy_eV": 0.09, "lengths_Å": {"Zn105–C107": 2.41, "C107–Ti81": 2.29}, "imaginary_wavenumber_per_cm": 46, "bonded_neighbours_Å": {"Ti81": "N102 2.12, N94 2.12, N98 2.13, N103 2.13, N68 2.21, C107 2.29, Zn105 3.12", "Zn105": "C107 2.41, Ti80 2.64, Ti81 3.12", "C107": "H112 1.10, H111 1.11, C106 1.53, Ti81 2.29, Zn105 2.41"}, "bader_charges_e": {"Ti81": 1.94, "Zn105": 0.08, "C107": -0.42}, "work_function_eV": 3.45, "dipole_e_Å": -0.59}, {"state": "the path's end", "is": "a minimum", "energy_eV": 0.03, "lengths_Å": {"Zn105–C107": 3.21, "C107–Ti81": 2.18}, "bonded_neighbours_Å": {"Ti81": "N102 2.12, N94 2.12, N103 2.13, N98 2.13, N68 2.26, C107 2.18", "Zn105": "Ti80 2.83", "C107": "H112 1.10, H111 1.10, C106 1.52, Ti81 2.18"}, "bader_charges_e": {"Ti81": 1.95, "Zn105": 0.05, "C107": -0.35}, "work_function_eV": 3.34, "dipole_e_Å": -0.52, "other_bonds_since_the_reactants": "Ti81–Zn105 parted"}]}, "structures": {"about": "Positions in Å of the reacting groups and the atoms that hold them, with the vacuum along +z. The slab is periodic in its plane, so two bonded atoms may be printed a cell apart. The minima and saddles are r²SCAN+rVV10's.", "the path's start": "N68 8.28 1.66 10.26; Ti80 10.84 -0.05 12.35; Ti81 8.25 1.67 12.31; N94 10.35 2.09 12.37; N98 6.20 1.25 12.36; N102 8.68 -0.42 12.37; N103 7.86 3.74 12.36; Zn105 9.74 0.66 14.53; C106 7.03 0.47 15.59; C107 7.99 1.54 15.09; H111 8.34 2.17 15.92; H112 7.45 2.27 14.46", "the saddle": "N68 8.28 1.66 10.26; Ti80 10.79 -0.02 12.30; Ti81 8.28 1.65 12.47; N94 10.36 2.09 12.37; N98 6.20 1.24 12.35; N102 8.68 -0.43 12.37; N103 7.87 3.74 12.34; Zn105 10.15 0.67 14.77; C106 7.28 0.45 15.34; C107 7.96 1.67 14.73; H111 8.67 2.10 15.47; H112 7.22 2.49 14.67", "the path's end": "N68 8.28 1.66 10.25; Ti80 10.77 0.00 12.28; Ti81 8.29 1.65 12.51; N94 10.36 2.08 12.38; N98 6.20 1.24 12.34; N102 8.69 -0.42 12.37; N103 7.87 3.73 12.35; Zn105 10.78 0.04 15.10; C106 7.45 0.34 15.25; C107 8.02 1.63 14.67; H111 8.98 1.87 15.16; H112 7.36 2.48 14.91"}, "run_times": ["search for the lowest product with the learned potential PET-MAD and D3(BJ), 2 runs (119 atoms): 380 to 710 s each on 16 vCPUs (AMD EPYC).", "first guesses at the step's saddles with the learned potential PET-MAD and D3(BJ), 2 runs (119 atoms): 563 to 645 s each on 16 vCPUs (AMD EPYC).", "relaxations with a learned potential, and not DFT, 2 runs (119 atoms): 33 to 63 s each on one shared H100.", "checks of the proposed structures with the learned potential PET-MAD and D3(BJ), 3 runs (119 atoms): 19 to 107 s each on 8 vCPUs (AMD EPYC).", "r²SCAN+rVV10 relaxation in our DFT code, with the learned potential PET-MAD choosing the steps, 9 runs (104 to 119 atoms): 159 to 4,109 s each on 16 vCPUs (AMD EPYC, Intel Xeon).", "r²SCAN+rVV10 single point in our DFT code, with a search for lower electronic states, 12 runs (104 to 119 atoms): 690 to 3,324 s each on 16 vCPUs (AMD EPYC, AMD EPYC 9755, Intel Xeon).", "r²SCAN+rVV10 relaxation of a molecule in our DFT code, with the learned potential PET-MAD choosing the steps (15 atoms): 26 s on 8 vCPUs (AMD EPYC).", "r²SCAN+rVV10 single point of a molecule in our DFT code, with a search for lower electronic states (15 atoms): 30 s on 8 vCPUs (AMD EPYC).", "search for the step's paths with the learned potential PET-MAD and D3(BJ) (119 atoms): 5,312 s on 16 vCPUs (AMD EPYC).", "searches for saddles and their ends with a learned potential, and not DFT, 3 runs (119 atoms): 17 to 143 s each on one shared H100.", "turning groups about their bonds, with no energies: 2 s on 4 vCPUs (AMD EPYC).", "r²SCAN+rVV10 search for saddles and their ends in our DFT code, with the learned potential PET-MAD choosing the steps (119 atoms): 4,104 s on 16 vCPUs (Intel Xeon).", "rev-vdW-DF2 single point in our DFT code, with a search for lower electronic states (119 atoms): 399 s on 16 vCPUs (AMD EPYC).", "RPBE single point in our DFT code, with a search for lower electronic states (119 atoms): 387 s on 16 vCPUs (AMD EPYC).", "rev-vdW-DF2 single points on 2 structures in our DFT code, with a search for lower electronic states (119 atoms): 743 s on 16 vCPUs (AMD EPYC).", "RPBE single points on 2 structures in our DFT code, with a search for lower electronic states (119 atoms): 751 s on 16 vCPUs (AMD EPYC).", "r²SCAN+rVV10 force constants by finite differences in our DFT code, 3 runs (119 atoms): 2,377 to 3,215 s each on 16 vCPUs (AMD EPYC)."]}